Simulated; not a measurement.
{"formula": "ZnInPS", "space_group": "R3m", "property": "piezoelectric response", "method": {"name": "r²SCAN, from the Berry phases and stresses of strained cells, the Born charges and the vibrations at Γ, at 0 K", "program": "dft", "known_error": "In our tests of r²SCAN on three crystals like wurtzite, d₃₃ was 2 to 20% from the measured one, and a soft crystal's coefficients, or those whose electrons' and atoms' parts largely cancel, can be much further off."}, "notes": ["The coefficients are the independent ones of one domain, in Voigt's notation, with x along a and y in the plane of a and b. e is for a held strain, and d for a free crystal. Both change sign in the inverted crystal.", "The remaining notes are on the crystal's structure and ground state.", "The gap in r²SCAN is typically 20 to 30% too narrow, by our tests."], "caution": "Some of these results are doubtful; see the notes after them.", "values": {"largest_longitudinal_e_C_per_m2": 0.11, "largest_longitudinal_d_pC_per_N": 0.8, "largest_shear_d_pC_per_N": 1.7, "size_of_hydrostatic_d_pC_per_N": 1.2, "largest_longitudinal_g_mV_m_per_N": 8.1, "largest_thickness_coupling_k2_percent": 0.1, "largest_shear_thickness_coupling_k2_percent": 0.1, "largest_clamped_film_e31f_C_per_m2": 0.08, "largest_harvesting_figure_GPa": 0.06, "e_C_per_m2": {"e15": 0.01, "e22": 0.05, "e31": 0.07, "e33": 0.11}, "d_pC_per_N": {"d15": -0.4, "d22": 0.8, "d31": 0.3, "d33": 0.7}, "elastic_constants_GPa": {"C11": 119, "C12": 46.7, "C13": 40.2, "C33": 131, "C44": 28.1, "C14": -10.9}}, "structure": {"cell": {"a": 4.033, "c": 19.538}, "sites": [["Zn", "3a", 0, 0, 0], ["In", "3a", 0, 0, 0.4977], ["P", "3a", 0, 0, 0.1196], ["S", "3a", 0, 0, 0.6279]], "relaxed_in": "r²SCAN", "starting_structure": "a calculated one from the Alexandria database"}, "ground_state": {"method": "r²SCAN", "program": "dft", "energy_above_hull_meV_per_atom": 67, "magnetic_order": "none"}, "notes_on_the_results": {"notes": ["The longitudinal e is largest in size along c, at +0.11 C/m². Of that, −0.87 comes from the electrons with the atoms held, and +0.98 from the atoms' shifts, to which the vibration at 275 cm⁻¹ (72% S and 13% In, by kinetic energy) gives +0.89.", "A plate's most nearly longitudinal thickness vibration has a coupling k² of up to 0.1%, with the plate's normal along c. Along it, the static permittivity with the cell held is 10.3, and the stiffness against stretching is 131 GPa. A shear thickness vibration's k² is up to 0.1%, with the normal along a. Its motion is along (x, y, z) = (0.00, 0.82, −0.57), with an e of 0.05 C/m² in size and a stiffness at zero field of 43.7 GPa. The static permittivity along that normal is 11.5.", "In a film that its substrate holds in the plane, the transverse coefficient e₃₁,f, which is the charge on its faces for a stretch in the plane, is up to 0.08 C/m² in size, with the film's normal along (x, y, z) = (0.00, −0.98, 0.18). With that normal, e₃₁,f is +0.08 C/m² for a stretch along (x, y, z) = (1.00, 0.00, 0.00), against +0.03 for one across that. Of the +0.08, +0.63 comes from the electrons with the atoms held, and −0.55 from the atoms' shifts, to which the vibration at 339 cm⁻¹ (81% P and 19% In, by kinetic energy) gives −0.33. The harvesting figure e₃₁,f²/ε is up to 0.06 GPa, with the normal along (x, y, z) = (0.00, −0.98, 0.20), where the film's relative permittivity is 11.5.", "In size, the largest longitudinal d is 0.8 pC/N, along (x, y, z) = (0.00, −1.00, 0.06). The largest voltage coefficient g of a plate with electrodes on its faces, which is d over the free crystal's permittivity, both along its normal, is 8.1 mV m/N, along (x, y, z) = (0.00, −1.00, 0.07). The largest shear coefficient of any cut is 1.7 pC/N in size, with the field along a, and the shear in a plane that contains the field. The hydrostatic coefficient, which is the polarisation that an equal pressure on all sides gives, is 1.2 pC/N in size. For a field along the polar axis, in whichever sense gives the larger result, the least of the three principal strain coefficients is 0.3 pC/N. That is no further from zero than its error of 0.8 pC/N, so its sign isn't settled.", "The electrons' and the atoms' parts largely cancel, so e and the figures that follow from it are rough."]}, "run_times": {"this_property": ["r²SCAN DFPT Γ-point phonons, permittivity and Born charges with their ground state (4 atoms, 256 k-points, 864-point k-mesh for the density and further k-points of its own for the field's response): 21 s on 16 vCPUs (AMD EPYC).", "r²SCAN single point with Berry-phase polarisation, 5 runs (4 atoms, 8×8×8 k-mesh): 9 to 14 s each on 4 vCPUs (AMD EPYC), summing to 63 s.", "Together these used 9.8 vCPU-minutes."]}}